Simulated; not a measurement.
{"formula": "Si7C", "space_group": "P-43m", "property": "surface energy and work function", "of": {"face": "(2 1 0)", "terminations": ["Si, with 2 Si at 0.40 Å beneath it as cut", "Si, with SiC at 0.52 Å beneath it as cut"]}, "method": {"name": "r²SCAN on a slab", "program": "dft", "known_error": "In our r²SCAN tests, work functions were 0.2 eV too low on average and up to 0.7 (37 faces of 16 crystals), and five elements' mean surface energies within 21% of measurement; compounds' are untested."}, "notes": ["The surface stress is rough: in our test on one face of a metal, it went from 0.8 to 1.9 N/m with the mesh and the thickness.", "The cut breaks 11.7 Si–Si (2.32 Å) and 1.7 Si–C (2.01 Å) bonds per nm², for the two new faces together.", "The slab's two sides differ, so its energy and stress are their means, and any pair of numbers is in the order of the terminations.", "The slab is bare and stoichiometric. A learned potential (PET-OMat) chose its cut and starting positions, from which r²SCAN relaxed it, with its middle held. A reconstruction may have been missed, and no other thickness was tried."], "caution": "Some of these results are doubtful; see the notes after them.", "values": {"mean_surface_energy_J_per_m2": 1.33, "work_function_eV": null, "mean_tensile_surface_stress_averaged_over_directions_N_per_m": 2.7, "outer_atoms_move_out_from_slab_middle_A": [{"Si": -0.18}, {"Si": -0.73}]}, "structure": {"cell": {"a": 5.172}, "sites": [["Si", "3c", 0, 0.5, 0.5], ["Si", "4e", 0.2249, 0.2249, 0.2249], ["C", "1a", 0, 0, 0]], "relaxed_in": "r²SCAN", "starting_structure": "an ordered model of a disordered alloy, made by putting other elements into a structure from the Materials Project or the Crystallography Open Database and relaxing it with the learned potential PET-OMat", "slab": {"atoms": 40, "thickness_A": 11.6, "surface_cell": {"a": 5.17, "b": 11.57, "gamma": 90.0}}}, "ground_state": {"method": "r²SCAN", "program": "dft", "energy_above_hull_meV_per_atom": 261, "magnetic_order": "none"}, "notes_on_the_results": {"notes": ["The crystal has next to no gap, but the slab has one of 0.25 eV, and its Fermi level is taken at the middle of that. So its levels are unreliable, and aren't given as values.", "Relaxing forms new Si–Si bonds of 2.52 Å in place of severed ones.", "It moves Si atoms by up to 1.2 Å, so the values are of a face that has rearranged, and may no longer end as it was cut.", "Another cut of this face gives 1.38 J/m², as the mean of its two sides."]}, "run_times": {"this_property": ["The learned potential PET-OMat, first guess at the structure, which DFT may not use (8 atoms): 11 s on 4 vCPUs (AMD EPYC).", "The learned potential PET-OMat, screening and relaxations of candidate slabs, 4 runs (at most 112 atoms): from 61 s (1 face) to 4.6 min (9 faces) on 16 vCPUs, summing to 7.9 min.", "r²SCAN relaxation in a fixed cell, 6 runs (cell with vacuum): from 17 s (24 atoms, 35 k-points, 7 steps) to 2.0 min (80 atoms, 14 k-points, 8 steps) on 16 vCPUs (AMD EPYC), summing to 5.2 min.", "r²SCAN single point, 9 runs: from 19 s (16 atoms, 858 k-points) to 98 s (80 atoms, 33 k-points, cell with vacuum) on 16 vCPUs (AMD EPYC), summing to 6.3 min.", "r²SCAN single point, 3 runs (8 atoms): from 14 s (1,573 k-points) to 39 s (1,595 k-points) on 4 vCPUs (AMD EPYC), summing to 90 s.", "r²SCAN single point with band energies, 4 runs (cell with vacuum): from 46 s (24 atoms, 121 k-points, bands at 38 k-points) to 77 s (48 atoms, 48 k-points, bands at 14 k-points) on 16 vCPUs (AMD EPYC), summing to 4.3 min.", "Together these used 6.5 vCPU-hours.", "These runs were for 6 cuts of its faces together."]}}